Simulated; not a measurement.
{"formula": "Fe3NiPt12", "space_group": "P4/mmm", "property": "plasma frequency and Fermi velocity", "method": {"name": "r²SCAN", "program": "The DFT code and BoltzTraP2 26.3.1", "known_error": "In our tests on 28 metals, its plasma frequencies missed the measured ones by 13% in the median and were mostly too high, most of all in the magnets Fe and FeSn, at 1.7 and 2.6 times the measured."}, "notes": ["BoltzTraP2 interpolated the bands from 3876 irreducible k-points. The sums over the Fermi surface are at 300 K, without spin–orbit coupling. The plasma frequency is Drude's, unscreened. All electrons are taken to have one mean free path λ, which isn't calculated. Correlations that make electrons heavier are left out.", "These are the figures of the magnetic order that is given, and can change much with that order.", "The remaining notes are on the crystal's structure and ground state.", "r²SCAN puts the magnetic metals Cr, Fe and Co too low in energy beside many of their compounds, so one that has been made can seem unstable, most of all where that element is among its competing phases.", "r²SCAN can give a metal moments that are too large, or that the real one lacks, and can choose the wrong order."], "structure": {"cell": {"a": 3.885, "c": 15.47}, "sites": [["Fe", "1a", 0, 0, 0], ["Fe", "2g", 0, 0, 0.2545], ["Ni", "1b", 0, 0, 0.5], ["Pt", "1c", 0.5, 0.5, 0], ["Pt", "1d", 0.5, 0.5, 0.5], ["Pt", "2h", 0.5, 0.5, 0.2504], ["Pt", "4i", 0, 0.5, 0.1255], ["Pt", "4i", 0, 0.5, 0.375]], "relaxed_in": "r²SCAN", "starting_structure": "a calculated one from the Alexandria database"}, "values": {"plasma_frequency_eV": 5.12, "rms_fermi_velocity_1e5_m_per_s": 4.64, "resistivity_times_mean_free_path_1e-16_ohm_m2": 10.3, "lowest_plasma_frequency_eV": 4.61, "highest_plasma_frequency_eV": 5.36, "resistivity_times_mean_free_path_along_best_axis_1e-16_ohm_m2": 9.3, "resistivity_times_mean_free_path_along_worst_axis_1e-16_ohm_m2": 12.9, "spin_polarisation_of_current_percent": 35}, "ground_state": {"method": "r²SCAN", "program": "dft", "energy_above_hull_meV_per_atom": 11, "magnetic_order": "ferromagnetic"}, "notes_on_the_results": {"notes": ["The plasma frequency is 5.36 eV in the ab plane and 4.61 along c, with a root mean square of 5.12.", "The resistivity times λ is 9.30 × 10⁻¹⁶ Ω m² in the ab plane and 12.9 along c, with a harmonic mean of 10.3.", "The mean plasma frequency is 4.22 eV for the majority spin and 2.91 eV for the minority spin, which add in squares. In these sums the two spins have 0.30 and 0.38 states per eV and atom, with root-mean-square velocities of 5.76 and 3.52 × 10⁵ m/s. With one relaxation time, the current's spin polarisation is 35%, in favour of the majority spin."]}, "run_times": {"this_property": ["r²SCAN single point with band energies, 38 runs (16 atoms, 864 k-points, spin-polarised): from 38 s (bands at 98 k-points) to 3.7 min (bands at 242 k-points) on 16 vCPUs, summing to 59 min.", "BoltzTraP2, band interpolation and Boltzmann transport, 5 runs (16 atoms): from 18 s (31 bands, 44 irreducible k-points) to 78 s (31 bands, 1,467 irreducible k-points) on 4 vCPUs (AMD EPYC), summing to 3.4 min.", "BoltzTraP2, band interpolation and Boltzmann transport (16 atoms, 31 bands, 3,876 irreducible k-points): 2.0 min on 32 vCPUs (AMD EPYC).", "Together these used 17 vCPU-hours."]}}